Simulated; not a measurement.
{"formula": "PdPt", "space_group": "P4/mmm", "property": "optical response and colour of a metal", "method": {"name": "r²SCAN", "program": "dft", "known_error": "In our tests on 21 metals, its reflectance near 633 nm missed the measured one by 4 percentage points in the median, but by 19 to 28 in copper, TiN and AuAl₂, and in an earlier test by 38 in VN."}, "notes": ["The spectrum is that of independent particles, without local fields or spin–orbit coupling. The free electrons' damping isn't calculated, but taken as 0.1 eV. The transitions between bands are smeared by 0.1 eV, and their lifetimes, which would smooth peaks and dips, are left out.", "A reflectance is a flat surface's at normal incidence, and the colour is that of its mirror reflection in daylight. They and ε are means over polarisations. The film is free-standing and has that mean ε, and the sunlight is AM1.5G. The sphere is far smaller than the wavelength, and a value for a range is a mean over photon energy.", "These are the figures of the magnetic order that is given, and can change much with that order. The plasma energy and colour can be far off if the moments are false.", "The lowest plasmon is taken as the first energy at which ε₁ rises through zero with an ε₂ under 2, or under 5 if that zero is sharp."], "caution": "The crystal's structure or ground state is in some doubt; see the notes after the results.", "values": {"unscreened_plasma_energy_of_free_electrons_eV": 7.66, "least_unscreened_plasma_energy_over_polarisations_eV": 7.39, "polarisation_of_plasmon_and_onset": "none, as they are those of the mean ε", "lowest_plasmon_eV": null, "interband_onset_eV": null, "reflectance_percent": {"450 nm": 70, "550 nm": 75, "633 nm": 78, "650 nm": 79}, "permittivity_at_633_nm": {"ε1": -24, "ε2": 21}, "interband_ε2": {"0.5 eV": 95, "0.75 eV": 65, "1 eV": 48, "1.25 eV": 38, "1.5 eV": 31, "2 eV": 19, "3 eV": 11, "5 eV": 4.2}, "plasmonic_quality_−ε1/ε2_at_633_nm": 1.1, "colour_CIELAB": {"L*": 90, "a*": 1, "b*": 4, "C*": 4}, "sunlight_absorbed_by_an_opaque_piece_percent": 21, "daylight_through_a_10_nm_film_percent": 19, "width_of_hyperbolic_range_eV": 0.0, "absorption_of_a_small_sphere_in_water_um2_per_um3": {"400 to 700 nm": 12, "700 to 1350 nm": 2.2}, "mean_interband_ε2_from_800_to_2500_nm": 52}, "structure": {"cell": {"a": 2.769, "c": 3.933}, "sites": [["Pd", "1a", 0, 0, 0], ["Pt", "1d", 0.5, 0.5, 0.5]], "relaxed_in": "r²SCAN", "starting_structure": "a calculated one from the Alexandria database"}, "ground_state": {"method": "r²SCAN", "program": "dft", "energy_above_hull_meV_per_atom": 8, "magnetic_order": "ferromagnetic", "kind_of_order_is_decided_in_this_method": false}, "notes_on_the_results": {"notes": ["The free electrons' plasma energy is 7.66 eV (7.8 across c and 7.4 along c). The mean ε₁ first rises through zero at 7.52 eV, but with an ε₂ of 2.8 that is too damped to count as a plasmon. With such a loss a zero counts only if its width is under a fifth of its energy, and this one's width is 7.27 eV. The mean ε has no plasmon up to 24 eV.", "The mean ε₂ of the transitions between bands is already over 1 at 0.3 eV, the lowest energy that is looked at, so no onset is given.", "The absorption of a small sphere of it in water has no strong, clear peak between 0.5 and 5 eV, but rises to 125 μm² per μm³ by 5 eV. The sphere's plasmon needs ε₁ near −3.5 and a small ε₂.", "From 7.37 eV to 7.60 eV, ε₁ is negative for one polarisation and positive for another. But to count as hyperbolic it has to be larger in size than ε₂ in both, and no such range is 0.05 eV wide. Within that stretch it comes nearest at 7.48 eV, where ε is −0.09 + 2.9i across c and 0.09 + 2.7i along c.", "The remaining notes are on the crystal's structure and ground state.", "The crystal lies 8 meV per atom above another structure of this formula, one from the Materials Project in space group R-3m.", "The magnetic order is undecided, since the lowest states are too close to rank with confidence. DFT often gives a metal weak moments that the real one lacks, so this one's may not be real.", "The moments vanish in a run with spin–orbit coupling, so the magnetic order that is given may exist only without it."]}, "run_times": {"this_property": ["r²SCAN single point with independent-particle optics (2 atoms, 6,936 k-points, 3,468-point k-mesh for the optics, 41 bands, k·p interpolation between the k-points, spin-polarised): 64 s on 4 vCPUs (Intel Xeon)."]}}